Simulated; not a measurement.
{"formula": "CuAlGe2S6", "space_group": "C2/c", "property": "spin–orbit splittings at the band edges", "method": {"name": "r²SCAN with spin–orbit coupling", "program": "dft", "known_error": "In our tests on 11 semiconductors with no atom heavier than tellurium, r²SCAN's split-off energies were typically 5% under the measured ones (in Carrier and Wei, arXiv:cond-mat/0403409), while its gaps are usually too narrow, and its spin splittings have had only one test against measurement (Sakano et al., arXiv:1205.3005)."}, "notes": ["The bands, and so the gap, were made self-consistent with spin–orbit coupling, with no atom moved.", "The crystal has an inversion, which with time reversal keeps every level twofold, so no band's spins are split.", "The remaining notes are on the crystal's structure and ground state.", "r²SCAN puts Cu's and Ag's filled d levels too high, so such a compound's gap is typically 0.6 to 1.1 eV too narrow, and can close."], "values": {"r²SCAN_gap_without_the_coupling_eV": 1.6, "r²SCAN_gap_with_the_coupling_eV": 1.6, "valence_top_at": "Γ", "conduction_bottom_at": "Γ", "valence_spin_splitting_meV": 0, "valence_spin_splitting_coefficient_α_eV_Å": 0, "conduction_spin_splitting_meV": 0, "conduction_spin_splitting_coefficient_α_eV_Å": 0}, "structure": {"cell": {"a": 12.446, "b": 12.949, "c": 6.071, "beta": 115.03}, "sites": [["Cu", "4e", 0, 0.2146, 0.25], ["Al", "4e", 0, 0.8058, 0.25], ["Ge", "8f", 0.2113, 0.4176, 0.8081], ["S", "8f", 0.095, 0.096, 0.0898], ["S", "8f", 0.1283, 0.2684, 0.625], ["S", "8f", 0.1469, 0.4361, 0.0975]], "relaxed_in": "r²SCAN", "starting_structure": "a calculated one from the Alexandria database"}, "ground_state": {"method": "r²SCAN", "program": "dft", "energy_above_hull_meV_per_atom": 95, "magnetic_order": "none"}, "notes_on_the_results": {"notes": ["Without the coupling, neither edge is a threefold level that lies clear of the other bands, so no split-off energy is given."]}, "run_times": {"this_property": ["r²SCAN+SOC single point with band energies (20 atoms, 24 k-points, with a search for the band edges over many further k-points): 21 s on 16 vCPUs (AMD EPYC)."]}}